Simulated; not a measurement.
{"formula": "SrGd2O4", "space_group": "Fd-3m", "property": "orbital make-up of the electronic states", "method": {"name": "r²SCAN, with Löwdin's projections of the states", "program": "our DFT code", "known_error": "In our tests on 61 crystals, our DFT code and VASP agreed within 0.05 eV on a centre and 1 point on a share nine times in ten, but another choice of orbitals often changes a share by 10 to 60% of itself, and typically moves a centre by 0.1 eV, or by 0.3 for an early metal's d and 0.7 for a metal's p."}, "notes": ["Our DFT code projects the states on free atoms' orbitals, made orthogonal by Löwdin's method, and our own script averages over energy, so counts and shares are approximate.", "A shell's centre is the mean energy of the middle 80% of its filled states, over all its element's atoms, and its marks are the means around their 10% and 90% points. Its count includes its share of the bonds, so a formally empty shell has one too.", "What a shell has below the lowest energy that is counted, as in the 2s bands of N, O and F, is left out, so its count can be short.", "r²SCAN puts Gd's filled 4f states about 3 eV too high, and its empty ones too low.", "Energies are from the valence-band top, and states are counted down to −12 eV. A shell may have gaps between its marks, so its centre is a mean and needn't be a level. Weight in a distant band can pull a mark far out, and the centre too.", "The shares of the highest filled and the lowest empty state are means over any states that are degenerate with them. Those within 0.3 eV can differ, since a flatter band nearby can outweigh that state.", "The empty d shell of Sr is projected on for the shares, and not for the counts.", "The d shells of Sr and Gd are wide enough to take in part of the neighbours' states, so their weight in the filled states can be too high.", "These states are calculated without spin–orbit coupling, which would split Gd 4f.", "The remaining notes are on the crystal's structure and ground state.", "The gap in r²SCAN is typically 20 to 30% too narrow, by our tests.", "r²SCAN can choose the wrong magnetic order, or give one to a crystal that really has none."], "caution": "Some of these results are doubtful; see the notes after them.", "structure": {"origin_choice": 2, "cell": {"a": 9.913}, "sites": [["Sr", "8a", 0.125, 0.125, 0.125], ["Gd", "16d", 0.5, 0.5, 0.5], ["O", "32e", 0.2661, 0.2661, 0.2661]], "relaxed_in": "r²SCAN", "starting_structure": "a guess, made by putting other elements into a known structure and scaling its cell"}, "values": {"filled_shells": {"Gd 5d": {"electrons_per_atom": 1.2, "centre_eV": -2.05, "lower_mark_eV": -2.7, "upper_mark_eV": -1.1}, "Gd 4f": {"electrons_per_atom": 7.1, "centre_eV": -2.06, "lower_mark_eV": -2.4, "upper_mark_eV": -1.2}, "O 2p": {"electrons_per_atom": 5.0, "centre_eV": -1.55, "lower_mark_eV": -2.5, "upper_mark_eV": -0.5}}, "shares_within_0.3_eV_of_the_valence_band_top_percent": {"O 2p": 79, "Gd 4f": 17, "Sr 4d": 1, "Gd 5d": 1, "the rest": 3}, "shares_within_0.3_eV_of_the_conduction_band_bottom_percent": {"O 2p": 9, "Gd 5d": 8, "Gd 4f": 1, "the rest": 82}, "shares_of_the_highest_filled_state_percent": {"O 2p": 82, "Gd 4f": 15, "the rest": 3}, "shares_of_the_lowest_empty_state_percent": {"Gd 5d": 6, "O 2p": 6, "the rest": 88}}, "ground_state": {"method": "r²SCAN", "program": "our DFT code", "energy_above_hull_meV_per_atom": 26, "magnetic_order": "antiferromagnetic"}, "notes_on_the_results": {"notes": ["The rest of the states lies in shells that aren't named, such as most elements' outer s, or in no orbital, as between the atoms. At the conduction-band bottom it is so large that the named shells are a poor description. Most metals' empty p shells aren't projected on, so their neighbours' counts and shares take in part of that weight.", "The remaining notes are on the crystal's structure and ground state.", "The crystal lies 26 meV per atom above another structure of this formula, a measured one (COD 1532402) in space group Pnma."]}, "run_times": {"this_property": ["Our DFT code, r²SCAN single point with density of states, 2 runs (14 atoms, 5×5×5 k-mesh, 10×10×10 k-mesh for the density of states, spin-polarised): 54 to 59 s each on 16 vCPUs (AMD EPYC).", "Of these, the runs added for the analysis of the shells (methods run: r²SCAN) used 16 vCPU-minutes.", "Of these, the runs added for the analysis of the band edges (methods run: r²SCAN) used 14 vCPU-minutes.", "A calculation may also rest on runs that weren't added for it."]}}